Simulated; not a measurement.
{"formula": "Mg16ZnAl12", "space_group": "Cm", "property": "plasma frequency and Fermi velocity", "method": {"name": "r²SCAN", "program": "The DFT code and BoltzTraP2 26.3.1", "known_error": "In our tests on 28 metals, its plasma frequencies missed the measured ones by 13% in the median and were mostly too high, most of all in the magnets Fe and FeSn, at 1.7 and 2.6 times the measured."}, "notes": ["BoltzTraP2 interpolated the bands from 5711 irreducible k-points. The sums over the Fermi surface are at 300 K, without spin–orbit coupling. The plasma frequency is Drude's, unscreened. All electrons are taken to have one mean free path λ, which isn't calculated. Correlations that make electrons heavier are left out."], "caution": "The crystal's structure or ground state is in some doubt; see the notes after the results.", "structure": {"cell": {"a": 10.411, "b": 14.642, "c": 8.983, "beta": 124.52}, "sites": [["Mg", "2a", 0, 0, 0], ["Mg", "2a", 0.0061, 0, 0.3513], ["Mg", "2a", 0.3146, 0, 0.0559], ["Mg", "2a", 0.3643, 0, 0.684], ["Mg", "4b", 0.0166, 0.3084, 0.6612], ["Mg", "4b", 0.0441, 0.3644, 0.3541], ["Mg", "4b", 0.2018, 0.2012, 0.0289], ["Mg", "4b", 0.3294, 0.3253, 0.3531], ["Mg", "4b", 0.3456, 0.3408, 0.7472], ["Mg", "4b", 0.4466, 0.1555, 0.9488], ["Zn", "2a", 0.6449, 0, 0.6726], ["Al", "2a", 0.6388, 0, 0.1728], ["Al", "2a", 0.8173, 0, 0.5365], ["Al", "4b", 0.0954, 0.093, 0.7127], ["Al", "4b", 0.1849, 0.1853, 0.5307], ["Al", "4b", 0.2294, 0.4074, 0.9825], ["Al", "4b", 0.2707, 0.0912, 0.3377], ["Al", "4b", 0.4978, 0.3144, 0.1608]], "relaxed_in": "r²SCAN", "starting_structure": "a calculated one from the Alexandria database"}, "values": {"plasma_frequency_eV": 4.26, "rms_fermi_velocity_1e5_m_per_s": 6.55, "resistivity_times_mean_free_path_1e-16_ohm_m2": 19.4, "lowest_plasma_frequency_eV": 4.16, "highest_plasma_frequency_eV": 4.34, "resistivity_times_mean_free_path_along_best_axis_1e-16_ohm_m2": 18.9, "resistivity_times_mean_free_path_along_worst_axis_1e-16_ohm_m2": 20.3}, "ground_state": {"method": "r²SCAN", "program": "dft", "energy_above_hull_meV_per_atom": 8, "magnetic_order": "none"}, "notes_on_the_results": {"notes": ["The plasma frequency is 4.34 eV along [10−1], 4.30 along b and 4.16 at 10° from [101], with a root mean square of 4.26. On their own k-mesh, these sums have 0.32 states per eV and atom at the Fermi level.", "The resistivity times λ is 18.9 × 10⁻¹⁶ Ω m² at 4° from [10−1], 19.2 along b and 20.3 at 14° from [101], with a harmonic mean of 19.4.", "The remaining notes are on the crystal's structure and ground state.", "Learned potentials relaxed some other structures of this formula and put them higher, and DFT didn't calculate them, so one may still be lower."]}, "run_times": {"this_property": ["r²SCAN single point with band energies, 16 runs (29 atoms, 90 k-points): from 35 s (bands at 52 k-points) to 4.9 min (bands at 1,142 k-points) on 16 vCPUs (AMD EPYC), summing to 46 min.", "BoltzTraP2, band interpolation and Boltzmann transport, 5 runs (29 atoms, 10 bands): from 4 s (52 irreducible k-points) to 23 s (2,062 irreducible k-points) on 4 vCPUs (AMD EPYC), summing to 47 s.", "BoltzTraP2, band interpolation and Boltzmann transport (29 atoms, 10 bands, 5,711 irreducible k-points): 90 s on 32 vCPUs (Intel Xeon).", "Together these used 13 vCPU-hours."]}}